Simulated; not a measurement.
{"formula": "CaLa2Co2", "space_group": "Cmmm", "property": "Bader charges", "method": {"name": "r²SCAN, with Bader's analysis of an all-electron density by linearised augmented plane waves (LAPW), on the structure that was relaxed by PAW", "program": "The DFT code, after a first analysis in the DFT code", "known_error": "LAPW is used since a first analysis by PAW showed a very flat density between the atoms. There a small change of the density can create, remove or multiply the electrons outside the atoms, and the DFT code warns that even a small error or strain can change an atom's charge by over 1 e. We give no figure for LAPW's own error, and these values are for one functional, one volume and one k-mesh, and for its default basis. A larger basis can still change or remove a faint maximum."}, "notes": ["A Bader charge is not an oxidation state: in a salt it's usually smaller, and in an alloy it also counts how the atoms share the space.", "Our own script averages the atoms' charges, and gives any maximum of the density on a bond between two like atoms of a non-metal or metalloid to those atoms.", "Electrons between the atoms, as in an electride, count as an atom's unless the density has a maximum there.", "The remaining notes are on the crystal's structure and ground state.", "r²SCAN puts the magnetic metals Cr, Fe and Co too low in energy beside many of their compounds, so one that has been made can seem unstable, most of all where that element is among its competing phases.", "r²SCAN can give a metal moments that are too large, or that the real one lacks, and can choose the wrong order."], "values": {"mean_charges_e": {"Ca": 0.36, "La": 1.0, "Co": -1.17}, "mean_basin_volumes_Å3": {"Ca": 35.7, "La": 30.3, "Co": 24.3}}, "structure": {"cell": {"a": 4.006, "b": 17.764, "c": 4.074}, "sites": [["Ca", "2a", 0, 0, 0], ["La", "4j", 0, 0.343, 0.5], ["Co", "4i", 0, 0.2206, 0]], "relaxed_in": "r²SCAN", "starting_structure": "a calculated one from the Alexandria database"}, "ground_state": {"method": "r²SCAN", "program": "dft", "energy_above_hull_meV_per_atom": 84, "magnetic_order": "antiferromagnetic"}, "notes_on_the_results": {"notes": ["LAPW finds no maxima of the density that belong to no atom, but a small change of the density could create some.", "A run by PAW on the same build, with a cutoff of 700 eV, has no electrons outside the atoms, and the same charges within 0.01 e.", "The LAPW run was spin-polarised, and its cell of 10 atoms ended with an absolute magnetisation of 9.21 μB, for the first analysis's 9.14."]}, "run_times": {"this_property": ["r²SCAN single point with Bader charges (10 atoms, 288 k-points, spin-polarised): 40 s on 16 vCPUs (AMD EPYC).", "r²SCAN all-electron LAPW single point with Bader charges (10 atoms, 288 k-points, spin-polarised): 5.3 min on 16 vCPUs (Intel Xeon).", "r²SCAN single point with Bader charges (10 atoms, 288 k-points, spin-polarised, 700 eV cutoff): 1.8 min on 4 vCPUs (Intel Xeon).", "Together these used 1.7 vCPU-hours."]}}